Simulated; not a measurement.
{"formula": "FeBO3", "space_group": "R-3c", "property": "the optical frequencies, with the atoms that move in each", "method": {"name": "lattice dynamics at Γ, starting from the crystal as relaxed in LAK", "program": "VASP 6.6.1", "run_in": "LAK", "as_run": ["VASP calculated the vibrations at Γ from displacements in LAK, for the relaxed crystal, in its magnetic order."], "in_general": "The harmonic frequencies at the zone centre of the primitive cell are calculated in the ground state's own method and magnetic order, for a metal or an insulator. They leave out the longitudinal shift, anharmonicity and the rest of the zone, so they can't show that a crystal is stable. Against 15 or more crystals' measurements, r²SCAN's and HSE06's highest frequency was typically 2 or 3% off, more if soft. Our DFT code gives the force constants, or VASP the forces on displaced atoms, from which our own scripts take them. The scripts impose the crystal's symmetry and the acoustic sum rule, and find the modes."}, "notes": ["VASP calculated the vibrations at Γ from displacements in LAK, for the relaxed crystal, in its magnetic order."], "values": {"lowest_optical_vibration_at_Γ_in_cm⁻¹": 214, "highest_vibration_at_Γ_without_the_longitudinal_shift_in_cm⁻¹": 1193}, "structure": {"cell": {"a": 4.653, "c": 14.668}, "sites": [["Fe", "6b", 0, 0, 0], ["B", "6a", 0, 0, 0.25], ["O", "18e", 0.2965, 0, 0.25]], "relaxed_in": "LAK", "starting_structure": "a measured one from the Crystallography Open Database"}, "notes_on_the_results": {"notes": ["Optical vibrations at Γ in cm⁻¹, each with the element that has the largest share of its kinetic energy: 214 (49% Fe), 217 (×2, 83% Fe), 264 (×2, 86% O), 265 (×2, 60% O), 316 (100% Fe), 320 (×2, 68% O), 364 (82% O), 373 (×2, 99% O), 379 (93% O), 482 (79% O), 632 (×2, 92% O), 648 (×2, 91% O), 707 (79% B), 747 (62% B), 919 (100% O), 925 (100% O), 1174 (×2, 75% B), 1193 (×2, 76% B). In a polar crystal these are the transverse frequencies.", "Each element's frequency in cm⁻¹, if one of its atoms moved in every primitive cell, all in step, with the other atoms held, as a root mean square over sites and directions: Fe 236, B 934 and O 575. The root mean square of all the frequencies at Γ, with the three acoustic ones as zero, is 620 cm⁻¹."]}, "run_times": {"this_calculation": ["VASP, LAK forces in one displaced cell for Γ phonons, 8 runs (10 atoms, 196 k-points, spin-polarised): 5.6 to 9.3 min each on 16 vCPUs (AMD EPYC), summing to 59 min."]}}